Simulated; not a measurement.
{"title": "Diffusion of Si through TaB₂, by Ta vacancies", "series": ["Guests in TaB₂, on the Ta site", "Si in conducting borides, oxides and phosphides, on a metal's site"], "method": "Plane-wave PAW DFT in our DFT code, in a neutral periodic cell of the ideal crystal, of fixed size, at 0 K, with no zero-point energy or spin–orbit coupling. The learned potential PET-OMat-S 1.0 proposed starting structures, and gives none of the values. r²SCAN relaxed them with quicker settings: a 2×2×2 k-mesh, a smearing of 0.2 eV, coarser grids, larger cores for a host's late metals, and plane waves that fade out around 390 eV. r²SCAN's energies are single points at those structures, on a 6×6×5 mesh (interpolated from a coarser one) with that cutoff at 390 eV and a search for lower electronic and magnetic states, and are extrapolated from a smearing of 0.1 eV to none. PBEsol, RPBE and optB86b-vdW gave single points on the coarse mesh, with spin only where r²SCAN has moments and with those structures stretched to each one's own lattice, and take r²SCAN's correction for the mesh. HSE06 did likewise at r²SCAN's lattice, for r²SCAN's lowest form and highest saddle alone, though a hybrid on so coarse a mesh is unreliable in a conductor. Tantalum has 13 valence electrons.", "search": "The potential found 25 forms and tried 160 paths between them. r²SCAN then made 26 relaxations, screened the saddles that could matter by single points, and made 19 climbing-image elastic bands, from bent starts. No saddle's vibrations were calculated. The search allows one vacancy, within 5.6 Å of the guest, and at most one host atom on a wrong site, so it leaves out clusters of vacancies. This is diffusion through the perfect lattice, while in a real film grain boundaries are often much faster.", "definitions": "The migration barrier is the highest saddle of the lowest path found on which the guest can travel without end, over the defect's lowest form. The pair has to travel as a whole, so the vacancy must also get round the guest, or leave it and come back. A binding energy is positive where the two attract. The activation energies are the highest saddle over the lone guest on its site, with and without the cost of making the vacancy, and hold at low temperature while few guests are paired. But where a vacancy costs less than the binding energy, most guests on these sites are paired in equilibrium, so the one with equilibrium vacancies counts from the pair, and equals the migration barrier. Clusters aren't allowed for. A guest that prefers another sort of site has to pay that difference too. A removed host atom joins its own pure element (body-centred cubic Ta; α-rhombohedral B), so energies for different sites aren't for one equilibrium. A relaxation volume is by how much the defect would swell the crystal at a fixed shape (which the bulk modulus also assumes), and directions are on the conventional cell's three axes.", "known_errors": "Against measurements, the main method's activation energies with equilibrium vacancies, taken at a pure element's chemical potential or midway between the two and not at these records' narrower limits, were 51% off on average (2.25 eV, and at worst 101% too high, for Mo in MoSi₂) for 10 cases in TiC, ZrC, NbC, NiAl, MoSi₂, TiSi₂, CoSi₂ and TiN, and 9 were too high. That misses our mark for the values. The other functionals erred alike. The cell's size and the search's limits explain a part. The rest, which wasn't tested, is probably that real samples are off stoichiometry, and diffuse by clusters of defects or along boundaries. So diffusion in a real film may be many decades faster. The barrier wasn't checked apart from the other terms. In tests, a final mesh 1.6 times as dense moved 9 barriers by 0.01 eV on average (0.4% of their size, and 0.03 eV at most), and 21 vacancies' formation energies by 0.03 eV on average (1.4% of their size, and 0.13 eV at most). Cells of twice the size moved 14 barriers by 0.09 eV on average (3.0% of their size, and 0.39 eV at most), and 12 vacancies' formation energies by 0.07 eV on average (2.3% of their size, and 0.29 eV at most). VASP in our DFT code's place moved 7 barriers by 0.01 eV on average (0.3% of their size, and 0.02 eV at most), and 4 vacancies' formation energies by 0.01 eV on average (0.3% of their size, and 0.02 eV at most). The search can miss a lower path or form. Of 53 routes that a test searched again, twice as hard and with other potentials, 4 ended with a saddle or a resting form over 0.1 eV lower, and 2 with one that much higher, by up to 23% of the barrier. Binding energies are less sure in proportion. The denser mesh moved 7 of them by 0.03 eV on average (9% of their size, and 0.06 eV at most), and the larger cells moved 10 by 0.04 eV (10%, and 0.14 eV at most).", "doubts": ["Some of these results are doubtful; see the notes after them."], "host": {"name": "TaB₂", "structure": "AlB₂ type", "space_group": "P6/mmm (191)", "r²SCAN lattice constants, Å": [3.09, 3.09, 3.304], "r²SCAN bulk modulus, GPa": 315, "supercell": "192 sites, at least 12.36 Å from their images", "formation energy, eV per atom": {"r²SCAN": -0.68, "PBEsol": -0.71, "RPBE": -0.63, "optB86b-vdW": -0.66}, "r²SCAN mean Bader charges, e": {"Ta": 1.53, "B": -0.76}}, "values": {"migration barrier, eV": {"r²SCAN": 4.48, "PBEsol": 4.72, "RPBE": 4.28, "optB86b-vdW": 4.44, "HSE06": 4.67}, "vacancy's formation energy, eV": {"against pure Ta": {"r²SCAN": 0.17, "PBEsol": 0.76, "RPBE": 0.18, "optB86b-vdW": 0.42}}, "binding energy of the lowest pair, eV": {"r²SCAN": 0.81, "PBEsol": 0.56, "RPBE": 0.57, "optB86b-vdW": 0.65}, "activation energy at a fixed concentration of vacancies, eV": {"r²SCAN": 3.66, "PBEsol": 4.17, "RPBE": 3.7, "optB86b-vdW": 3.79}, "r²SCAN binding energy of a pair 5.35 Å apart, partly with the quicker settings, eV": -0.02, "the path's highest hop that moves the guest": {"note": "Only converged hops that the travel needs count here, and not any that merely lead to its start, so the printed path can have a higher one.", "in which": "the guest moves 1.85 Å", "its top over the lowest pair, eV": {"r²SCAN": 0.82, "PBEsol": 0.92, "RPBE": 0.88, "optB86b-vdW": 0.86}}, "directions": "That barrier is for travel within the (0 0 1) plane or any equivalent. A vacancy that goes further than 5.6 Å from the guest wasn't tried, and might open more directions at that barrier.", "migration barrier in all three dimensions (an upper bound), eV": {"r²SCAN": 6.93, "PBEsol": 7.28, "RPBE": 6.65, "optB86b-vdW": 6.92}, "agreement": "r²SCAN, PBEsol, RPBE and optB86b-vdW put the migration barrier from 4.28 to 4.72 eV, a spread of 10% of r²SCAN's value."}, "rates": {"about": "Each is log₁₀ of a rate in s⁻¹, as ν exp(−E/kT) with that functional's energy. ν is 3.4 THz, the frequency in a sine-shaped well of the limiting hop's r²SCAN height, length and mass. That leaves out the entropy and the number of equivalent hops, which can add two or more decades, and an error of 0.1 eV is 0.75 decades at 400 °C.", "one pair's passages over the highest saddle": {"100 °C": {"r²SCAN": -47.9, "PBEsol": -51.3, "RPBE": -45.2, "optB86b-vdW": -47.4}, "400 °C": {"r²SCAN": -21.0, "PBEsol": -22.9, "RPBE": -19.5, "optB86b-vdW": -20.7}, "800 °C": {"r²SCAN": -8.5, "PBEsol": -9.7, "RPBE": -7.6, "optB86b-vdW": -8.3}}}, "the lowest form, in r²SCAN": {"form": "The guest lies off the sites, 0.86 Å from the nearest. Empty or shared sites: Ta (0.9 Å from the guest), B (1.6 Å from the guest), Ta (3.8 Å from the guest). An atom of B (1.9 Å from the guest) lies off the sites, 1.78 Å from an atom of B.", "guest's nearest atoms' distances, Å": {"B": [1.93, 2.0, 2.04, 2.32]}, "guest's Bader charge, e": 1.61, "guest's Bader volume, Å³": 7.3, "guest's moment, μB": 0.0, "relaxation volume, Å³": -2.9, "atoms around the guest (x y z from it, Å)": "B -1.84 0.41 -0.46; B 0.91 1.30 1.22; B -0.67 -1.47 1.24; B 0.89 -0.53 -2.07; B -2.23 -0.52 1.10; Ta 0.92 -2.34 -0.42; Ta 2.49 0.36 -0.43; B -0.64 2.17 1.22; B 0.89 1.25 -2.08; B -0.64 -1.44 -2.12; B -2.21 1.23 1.10; Ta -0.64 0.35 2.85; B -2.19 -0.51 -1.99; B -0.63 2.13 -2.11; B 2.47 -1.44 1.21; B -2.19 1.22 -2.00; Ta 0.91 3.06 -0.47; Ta -2.20 -2.32 -0.46; B 2.46 2.15 1.20"}, "the highest saddle, in r²SCAN": {"on a hop in which": "an atom of Ta moves 3.07 Å", "that atom's nearest atoms' distances, Å": {"B": [2.08, 2.08, 2.34, 2.34, 2.43, 2.43, 2.43, 2.43], "Si": [2.44]}, "guest's nearest atoms' distances, Å": {"B": [2.11, 2.11, 2.31, 2.31, 2.31, 2.31, 2.65, 2.65, 2.65, 2.65], "Ta": [2.44, 2.69, 2.69]}, "guest's Bader charge, e": 1.04, "guest's Bader volume, Å³": 9.0, "guest's moment, μB": 0.0, "relaxation volume, Å³": 2.5, "atoms around the guest (x y z from it, Å)": "B 0.00 1.26 1.69; B 0.00 1.26 -1.69; B 1.53 0.35 1.69; B 1.53 0.35 -1.69; B -1.54 0.35 1.69; B -1.54 0.35 -1.69; Ta 0.00 -2.44 0.00; B 1.48 -1.45 1.65; B 1.48 -1.45 -1.65; B -1.49 -1.45 1.65; B -1.49 -1.45 -1.65; Ta 1.57 2.19 0.00; Ta -1.57 2.19 0.00; B 0.00 -2.28 2.07; B 0.00 -2.28 -2.07; Ta 3.03 -0.57 0.00; Ta -3.04 -0.57 0.00; Ta 0.00 -0.48 3.43; Ta 0.00 -0.48 -3.43; B 0.00 3.06 1.66; B 0.00 3.06 -1.66"}, "path": {"about": "Energies here are r²SCAN's with the quicker settings, over form A, which is the lowest with the final ones. These hops can be repeated without end, and each round advances the guest by 1.55 Å along [0 1 0] on average.", "forms": {"A": {"energy, eV": 0.0, "form": "The guest lies off the sites, 0.86 Å from the nearest. Empty or shared sites: Ta (0.9 Å from the guest), B (1.6 Å from the guest), Ta (3.8 Å from the guest). An atom of B (1.9 Å from the guest) lies off the sites, 1.78 Å from an atom of B."}, "B": {"energy, eV": 0.97, "form": "The guest is on a site of Ta, 0.69 Å from its centre. Empty or shared sites: B (2.1 Å from the guest), Ta (3.7 Å from the guest). An atom of B (1.9 Å from the guest) lies off the sites, 1.79 Å from an atom of B."}, "C": {"energy, eV": 0.8, "form": "The guest lies off the sites, 0.92 Å from the nearest. Empty or shared sites: Ta (0.9 Å from the guest), Ta (2.2 Å from the guest), B (2.5 Å from the guest). An atom of B (1.9 Å from the guest) lies off the sites, 1.7 Å from an atom of B."}, "D": {"energy, eV": 1.28, "form": "The guest lies off the sites, 1.03 Å from the nearest. Empty or shared sites: Ta (1.0 Å from the guest), B (1.6 Å from the guest), Ta (2.2 Å from the guest). An atom of B (2.0 Å from the guest) lies off the sites, 1.81 Å from an atom of B."}, "E": {"energy, eV": 0.44, "form": "The guest is on a site of Ta, 0.62 Å from its centre. Empty site: Ta (2.5 Å from the guest)."}}, "hops": [{"from": "A", "to": "B", "in which": "an atom of B moves 1.87 Å", "top, eV": 2.16}, {"from": "B", "to": "C", "in which": "an atom of B moves 2.28 Å and the guest moves 1.5 Å", "top, eV": 1.93}, {"from": "C", "to": "D", "in which": "an atom of B moves 1.88 Å", "top, eV": 2.81}, {"from": "D", "to": "E", "in which": "an atom of B moves 3.15 Å and the guest moves 1.58 Å", "top, eV": 2.8}, {"from": "E", "to": "E", "in which": "an atom of Ta moves 3.07 Å", "top, eV": 4.41}, {"from": "E", "to": "E", "in which": "the guest moves 1.85 Å", "top, eV": 0.88}, {"from": "E", "to": "D", "in which": "an atom of B moves 3.15 Å and the guest moves 1.58 Å", "top, eV": 2.8}, {"from": "D", "to": "C", "in which": "an atom of B moves 1.88 Å", "top, eV": 2.81}, {"from": "C", "to": "B", "in which": "an atom of B moves 2.28 Å and the guest moves 1.5 Å", "top, eV": 1.93}, {"from": "B", "to": "A", "in which": "an atom of B moves 1.87 Å", "top, eV": 2.16}]}, "notes_on_the_results": {"doubts": ["In r²SCAN this ideal crystal would gain by forming vacancies at any chemical potentials, so a real one probably differs from it, and nothing is given for an equilibrium.", "A host atom's hop limits the path, and atoms can take wrong sites well under its top. Cycles with two host atoms on wrong sites weren't tried, so the barrier is an upper bound.", "The host's atoms are arranged otherwise in the lowest pair than round the lone vacancy. The other methods take r²SCAN's choice for each, which may itself make their binding energies differ."]}, "run_times": ["r²SCAN relaxation of the perfect supercell, in our DFT code (192 atoms): 106 s on 16 vCPUs (AMD EPYC).", "r²SCAN single points at the full cutoff, on the fine mesh with a search for lower electronic states, and on the coarse mesh, in our DFT code, 7 runs (191 to 192 atoms): 726 to 1,823 s each on 16 vCPUs (AMD EPYC, Intel Xeon).", "single points in PBEsol, RPBE, optB86b-vdW, in our DFT code, 4 runs (191 to 192 atoms): 202 to 713 s each on 8 vCPUs (AMD EPYC).", "relaxations of a reference crystal or molecule in each functional, in our DFT code, 8 runs (1 to 36 atoms): 5 to 49 s each on 8 vCPUs (AMD EPYC).", "a search for forms and paths with the learned potential PET-OMat-S 1.0, which only proposes structures (191 atoms): 4,291 s on 8 vCPUs (AMD EPYC).", "a stretch of the search for the lowest path, which is many r²SCAN relaxations and elastic bands, in our DFT code, 6 runs (191 atoms): 1,649 to 3,479 s each on 16 vCPUs (Intel Xeon).", "single points in HSE06, in our DFT code (191 atoms): 60 s on one H100.", "a search for single sites' forms with the learned potential PET-OMat-S 1.0, which only proposes structures, 2 runs (191 to 192 atoms): 116 to 785 s each on 4 vCPUs (AMD EPYC, Intel Xeon).", "r²SCAN relaxations of one site, in our DFT code, 2 runs (191 to 192 atoms): 107 to 979 s each on 8 vCPUs (AMD EPYC, Intel Xeon)."]}